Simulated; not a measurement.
{"formula": "MgAg2In", "space_group": "P6_3/mmc", "property": "Bader charges", "method": {"name": "r²SCAN, with Bader's analysis of the density", "program": "our DFT code", "known_error": "In our tests on over 100 crystals, our DFT code's and VASP's mean charges of an element differed by 0.01 e in the median, and by about 0.3 e at most, in perchlorates, where our DFT code's match a calculation with all the electrons."}, "notes": ["A Bader charge is not an oxidation state: in a salt it's usually smaller, and in an alloy it also counts how the atoms share the space.", "Our own script averages the atoms' charges, and gives any maximum of the density on a bond between two like atoms of a non-metal or metalloid to those atoms.", "Electrons between the atoms, as in an electride, count as an atom's unless the density has a maximum there."], "structure": {"cell": {"a": 4.662, "c": 8.542}, "sites": [["Mg", "2c", "1/3", "2/3", 0.25], ["Ag", "4f", "1/3", "2/3", 0.5883], ["In", "2a", 0, 0, 0]], "relaxed_in": "r²SCAN", "starting_structure": "a calculated one from the Open Quantum Materials Database"}, "values": {"mean_charges_e": {"Mg": 1.56, "Ag": -0.86, "In": 0.17}, "mean_basin_volumes_Å3": {"Mg": 7.2, "Ag": 24.9, "In": 23.4}}, "ground_state": {"method": "r²SCAN", "program": "our DFT code", "energy_above_hull_meV_per_atom": 27, "magnetic_order": "none"}, "notes_on_the_results": {"notes": ["The remaining notes are on the crystal's structure and ground state.", "The crystal lies 27 meV per atom above another structure of this formula, one from the Materials Project in space group Fm-3m."]}, "run_times": {"this_property": ["Our DFT code, r²SCAN single point with Bader charges (8 atoms, 726 k-points): 28 s on 4 vCPUs (Intel Xeon)."]}}